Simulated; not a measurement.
{"title": "Electromigration barriers: the Al vacancy on Al3Sc(100)", "crystal": {"formula": "Al3Sc", "structure": "L12", "space group": "Pm-3m (221)", "r²SCAN conventional cell's edges in Å, and its angles": [4.087, 4.087, 4.087, 90.0, 90.0, 90.0]}, "face": "An ideal cut, bare and relaxed, with no search for a reconstruction or segregation. It has Al and Sc outermost. Of this plane's 2 ideal cuts it's the lowest in r²SCAN, at the exact composition. Those cuts are all between whole layers. A face with only part of its top layer wasn't among them, and can be lower.", "method": "Plane-wave PAW DFT, in a periodic slab of 80 atoms, 8.3 Å thick, with its lowest layers held, about 15 Å of vacuum and a dipole correction, at the perfect crystal's lattice at 0 K, with no spin–orbit coupling or zero-point energy. The learned potential PET-MAD proposed the starting structures, and gives none of the values. Structures and vibrations are r²SCAN's, without spin, with 0.25 eV of Gaussian smearing and k-points about 0.19 Å⁻¹ apart. Energies are single points on an interpolated mesh that is twice as fine, extrapolated from 0.15 eV of smearing to none, each with a search for lower electronic and magnetic states at 0.27 Å⁻¹. PBEsol and RPBE take those structures, scaled to their own volumes of the crystal. The smooth cutoff's middle is 360 eV in r²SCAN and 360 eV in the others.", "lab_check": "This method missed its lab check. The main method differed from 11 measured barriers of a metal's own adatom, on faces of Al, Cu, Ir, Rh and W, by 22% on average (9 too high), and gave no value for 1 more. Our limit for passing is 20%. Vacancies, formation energies and compounds' faces are unchecked.", "our_tests": "In r²SCAN, on pure metals, larger slabs moved 47 defects' easiest barriers on average by 5% of their mean size (0.29 eV at most, and 8 by over 10%), their formation energies by 10% (0.22 eV, and 22), and 39 activation energies by 4% (0.28 eV, and 7). Denser k-points moved barriers and activation energies by under 1% on average, and δD's prefactor by up to twofold. Compounds' faces weren't tested so. A search can miss a lower form or route. ", "about": "As this defect travels it carries 1 Al atom the other way. A migration barrier is the highest saddle of the lowest route found on which the defect advances without end, over the lowest form that has the same atoms, which needn't lie on that route. How much it carries depends on its number too, so the activation energy adds its formation energy, with atoms taken from or given to the bulk. That is an effective energy at 300 °C, with the chemical potentials that the bulk's single defects set at the exact composition. δD is its number per area in equilibrium, with its vibrations' entropy, times its diffusion coefficient and an atom's volume, on a terrace with no steps or thermal expansion. Neither δD nor the activation energy is given where it forms for under 0.15 eV in this slab, since a face with so cheap a defect wouldn't stay as it was cut. Rates are from classical harmonic transition-state theory, with the forms in equilibrium with each other, and are poor for barriers under about 0.15 eV. All methods use r²SCAN's vibrations of all the free atoms, in which any mode under 1.0 THz counts as that, but for a saddle's unstable one. Diffusion is that of a walk on the listed hops. A hop with no prefactor of its own takes that of r²SCAN's limiting one, and a form with no vibrations of its own takes the entropy of r²SCAN's lowest. The walk's count of parallel paths can be threefold off. The temperatures stand for a working chip, an accelerated test and the hottest step in making its wiring, at zero pressure. The current's force isn't calculated here. Lengths are in Å, volumes in Å³, charges in e and moments in μB. Bader charges are rough, and are left out where the program found their basins unstable.", "search": {"about": "The potential tried hops of near atoms of either element into an empty site, and of two in a chain where one alone fell back. The defect had to stay within about 5 Å across, with at most three further misplaced atoms or empty sites, and no deeper than 1.6 Å. It sought no saddle over 7 eV. r²SCAN screened the likely hops by single points, and refined the lowest routes by climbing-image elastic bands.", "on the potential": {"forms": 4, "elastic bands": 11}, "in r²SCAN": {"single points": 6, "relaxations": 4, "elastic bands": 5}}, "effective formation energy of its lowest form, eV": {"RPBE": 1.0}, "supercell": [[8.1733, -8.1733, 0.0], [8.1733, 8.1733, 0.0], [0.0, 0.0, 23.0]], "top layers of the clean face, in r²SCAN": {"Al": {"mean Bader charge": -0.87}, "Sc": {"mean Bader charge": 1.32}}, "forms, with energies over each method's lowest": [{"form": 1, "energy, eV": {"r²SCAN": 0.0, "PBEsol": 0.0, "RPBE": 0.0}, "in r²SCAN": {"parts": [{"part": "Al vacancy", "site's depth under the top": 0.1, "neighbours": {"Al": "4 at 2.78", "Sc": "4 at 2.93"}, "neighbours in the perfect cell": {"Al": "4 at 2.81", "Sc": "4 at 2.89"}, "neighbours' mean Bader charges": {"Al": -0.51, "Sc": 1.29}}], "structure": {"elements, in order": "Al24Sc8Al31Sc16", "positions": [[2.0433, 2.0433, 6.5], [8.1733, -6.13, 8.5433], [2.0433, 0.0, 8.5433], [6.13, -2.0433, 6.5], [4.0866, -2.0433, 8.5433], [6.13, -4.0866, 8.5433], [6.13, 2.0433, 6.5], [4.0866, 2.0433, 8.5433], [6.13, 0.0, 8.5433], [6.13, 6.13, 6.5], [12.2599, -2.0433, 8.5433], [6.13, 4.0866, 8.5433], [10.2166, -2.0433, 6.5], [8.1733, -2.0433, 8.5433], [10.2166, -4.0866, 8.5433], [10.2166, 2.0433, 6.5], [8.1733, 2.0433, 8.5433], [10.2166, 0.0, 8.5433], [2.0433, -2.0433, 6.5], [8.1733, 6.13, 8.5433], [10.2166, 4.0866, 8.5433], [6.13, -6.13, 6.5], [12.2599, 2.0433, 8.5433], [14.3032, 0.0, 8.5433], [0.0, 0.0, 6.5], [4.0866, -4.0866, 6.5], [4.0866, 0.0, 6.5], [4.0866, 4.0866, 6.5], [8.1733, -4.0866, 6.5], [8.1733, 0.0, 6.5], [8.1733, 4.0866, 6.5], [12.2599, 0.0, 6.5], [2.0434, 2.0432, 10.604], [8.1962, -6.1301, 12.7249], [2.0432, 0.023, 12.725], [6.13, -2.0434, 10.614], [4.0856, -2.0495, 12.6826], [6.1238, -4.0872, 12.6825], [6.1302, -2.0433, 14.6336], [6.1235, 2.0433, 10.6325], [4.0641, 2.0432, 12.7244], [6.1361, 0.0007, 12.6824], [6.1079, 2.0433, 14.6234], [6.1298, 6.13, 10.6139], [12.2593, -2.0372, 12.6824], [6.1362, 4.0859, 12.6825], [6.1298, 6.1298, 14.6338], [10.2167, -2.0498, 10.6328], [8.1741, -2.0372, 12.6824], [10.2169, -4.1097, 12.7245], [10.2166, -2.0652, 14.623], [10.2164, 2.0433, 10.6172], [8.1736, 2.0435, 12.6928], [10.2165, 0.0006, 12.6927], [10.2167, 2.0433, 14.6308], [2.0432, -2.0367, 10.6331], [8.174, 6.124, 12.6827], [10.2164, 4.0864, 12.693], [2.0432, -2.0211, 14.6236], [6.1365, -6.1298, 10.633], [12.2593, 2.0434, 12.6928], [14.2971, 0.0007, 12.6826], [6.1515, -6.1297, 14.6231], [0.0028, 0.0028, 10.6192], [-0.0262, -0.0257, 14.7295], [4.0852, -4.0879, 10.6132], [4.0914, -4.0817, 14.7528], [4.0838, 0.003, 10.6191], [4.113, -0.0261, 14.7289], [4.0838, 4.0836, 10.6189], [4.1126, 4.1126, 14.7289], [8.1764, -4.0894, 10.6192], [8.1477, -4.061, 14.7289], [8.1745, 0.0011, 10.6132], [8.1686, -0.0047, 14.7527], [8.1745, 4.0856, 10.6132], [8.1684, 4.0916, 14.753], [12.2587, 0.0014, 10.6132], [12.2646, -0.0048, 14.7527]]}}}, {"form": 2, "energy, eV": {"r²SCAN": 1.07, "PBEsol": 1.04, "RPBE": 1.01}, "in r²SCAN": {"parts": [{"part": "Sc vacancy", "site's depth under the top": 0.0}, {"part": "Sc on Al's site", "site's depth under the top": 0.1, "moment": 0.14}], "the parts' distances from each other, from an antisite's lattice site": [2.89], "other atoms far off any site, with that distance": [["Sc", 0.7]]}}, {"form": 3, "energy, eV": {"r²SCAN": 1.91, "PBEsol": 1.82, "RPBE": 1.74}, "in r²SCAN": {"parts": [{"part": "Al vacancy", "site's depth under the top": 0.1}, {"part": "Al on Sc's site", "site's depth under the top": 0.0}, {"part": "Sc on Al's site", "site's depth under the top": 0.1, "moment": 0.43}], "the parts' distances from each other, from an antisite's lattice site": [2.89, 4.09, 2.89]}}, {"form": 4, "energy, eV": {"r²SCAN": 2.48, "PBEsol": 2.46, "RPBE": 2.34}, "in r²SCAN": {"parts": [{"part": "Sc vacancy", "site's depth under the top": 0.0}, {"part": "Al on Sc's site", "site's depth under the top": 0.0}, {"part": "Sc on Al's site", "site's depth under the top": 0.1, "moment": 0.24}, {"part": "Sc on Al's site", "site's depth under the top": 0.1, "moment": 0.24}], "the parts' distances from each other, from an antisite's lattice site": [4.09, 2.89, 2.89, 2.89, 2.89, 4.09]}}], "hops, with energies likewise": [{"hop": 1, "from form": 3, "to form": 1, "moves": ["Sc goes 2.68 Å, from Al's site to Sc's site", "Al goes 2.68 Å, from Sc's site to Al's site"], "saddle, eV": {"r²SCAN": 1.95, "PBEsol": 1.84, "RPBE": 1.77}, "note": "To within 0.15 Å, its saddle is also that of hop 2, and they share its rate in the diffusion."}, {"hop": 2, "from form": 3, "to form": 2, "moves": ["Al goes 2.55 Å, from Sc's site to Al's site"], "saddle, eV": {"r²SCAN": 1.95, "PBEsol": 1.84, "RPBE": 1.77}, "note": "To within 0.15 Å, its saddle is also that of hop 1, and they share its rate in the diffusion."}, {"hop": 3, "from form": 1, "to form": 1, "moves": ["Al goes 4.04 Å, from Al's site to Al's site"], "saddle, eV": {"r²SCAN": 2.69, "PBEsol": 2.71, "RPBE": 2.44}, "r²SCAN Vineyard prefactor from form 1, THz": 110.0}, {"hop": 4, "from form": 4, "to form": 2, "moves": ["Al goes 2.83 Å, from Sc's site to Al's site", "Sc goes 2.67 Å, from Al's site to Sc's site"], "saddle, eV": {"r²SCAN": 2.7, "PBEsol": 2.59, "RPBE": 2.47}, "r²SCAN Vineyard prefactor from form 1, THz": 7800.0}], "directions": {"in any direction": {"the hops in one period of r²SCAN's route, each in some orientation and sense": [3], "limiting hop": {"r²SCAN": 3, "PBEsol": 4, "RPBE": 3}, "migration barrier, eV": {"r²SCAN": 2.69, "PBEsol": 2.59, "RPBE": 2.44, "spread": "0.24 eV, or 9% of their mean size"}, "activation energy, with its formation, eV": {"r²SCAN": 3.8, "PBEsol": 3.68, "RPBE": 3.45, "spread": "0.36 eV, or 10% of their mean size"}, "rates": {"r²SCAN unstable mode, i THz": 3.6, "r²SCAN Vineyard prefactor from form 1, in the fixed cell, THz": 110.0, "prefactor in a method with another limiting hop or lowest form, from r²SCAN's vibrations of those, as used, THz": {"PBEsol": 7800.0}, "log10 of the passages over one such saddle each way, per second, over the number of defects in the lowest form": {"100 °C": {"r²SCAN": -22.2, "RPBE": -18.9}, "300 °C": {"r²SCAN": -9.6, "RPBE": -7.4}, "400 °C": {"r²SCAN": -6.1, "RPBE": -4.2}}}, "doubts": ["Some of these results are doubtful; see the notes after them."], "limiting saddle, in r²SCAN": {"moving atoms": [{"element": "Al", "off the straight line": 1.54, "neighbours": {"Sc": "2 at 2.70", "Al": "1 at 3.22"}, "Bader charge": -0.62, "moment": 0.55}], "structure": {"elements, in order": "Al24Sc8Al31Sc16", "positions": [[2.0433, 2.0433, 6.5], [8.1733, -6.13, 8.5433], [2.0433, 0.0, 8.5433], [6.13, -2.0433, 6.5], [4.0866, -2.0433, 8.5433], [6.13, -4.0866, 8.5433], [6.13, 2.0433, 6.5], [4.0866, 2.0433, 8.5433], [6.13, 0.0, 8.5433], [6.13, 6.13, 6.5], [12.2599, -2.0433, 8.5433], [6.13, 4.0866, 8.5433], [10.2166, -2.0433, 6.5], [8.1733, -2.0433, 8.5433], [10.2166, -4.0866, 8.5433], [10.2166, 2.0433, 6.5], [8.1733, 2.0433, 8.5433], [10.2166, 0.0, 8.5433], [2.0433, -2.0433, 6.5], [8.1733, 6.13, 8.5433], [10.2166, 4.0866, 8.5433], [6.13, -6.13, 6.5], [12.2599, 2.0433, 8.5433], [14.3032, 0.0, 8.5433], [0.0, 0.0, 6.5], [4.0866, -4.0866, 6.5], [4.0866, 0.0, 6.5], [4.0866, 4.0866, 6.5], [8.1733, -4.0866, 6.5], [8.1733, 0.0, 6.5], [8.1733, 4.0866, 6.5], [12.2599, 0.0, 6.5], [2.06, 2.0433, 10.6518], [8.2196, -6.13, 12.7014], [2.0557, -0.019, 12.7057], [6.1271, -2.0446, 10.6257], [4.0866, -2.1051, 12.6476], [6.1503, -4.1161, 12.6707], [6.1898, -2.1146, 14.5945], [6.1132, 2.0433, 10.6518], [4.0866, 2.0433, 12.94], [6.1175, -0.019, 12.7057], [4.0866, 2.0433, 16.1647], [6.1271, 6.1313, 10.6257], [12.2599, -1.9815, 12.6476], [6.1175, 4.1057, 12.7057], [6.1898, 6.2013, 14.5945], [10.2194, -2.042, 10.6257], [8.1733, -2.0433, 12.6645], [10.229, -4.0676, 12.7057], [10.1568, -1.972, 14.5945], [10.1986, 2.0433, 10.6257], [8.1269, 2.0433, 12.7015], [10.1962, 0.0295, 12.6707], [10.169, 2.0433, 14.6159], [2.0461, -2.0446, 10.6257], [8.1733, 6.13, 12.6645], [10.1962, 4.0571, 12.6707], [1.9835, -2.1146, 14.5945], [6.1479, -6.13, 10.6257], [12.2599, 2.0433, 12.6834], [14.3236, 0.0295, 12.6707], [6.1775, -6.1299, 14.6159], [0.0108, 0.0034, 10.6018], [0.061, 0.0184, 14.7406], [4.0866, -4.1065, 10.6012], [4.0866, -4.0949, 14.7374], [4.0866, 0.0101, 10.6439], [4.0866, -0.273, 14.7712], [4.0866, 4.0766, 10.6439], [4.0866, 4.3596, 14.7712], [8.184, -4.09, 10.6019], [8.2342, -4.105, 14.7406], [8.1625, 0.0034, 10.6019], [8.1123, 0.0184, 14.7406], [8.1625, 4.0833, 10.6019], [8.1123, 4.0683, 14.7406], [12.2599, 0.0198, 10.6012], [12.2599, 0.0082, 14.7374]]}}, "notes_on_the_results": {"doubts": ["Hop 4's Vineyard prefactor from form 1 is 7800 THz, about a hundredfold or more from our hops' median. We haven't tested whether the harmonic approximation holds there, so the rates or diffusion that rest on it, in r²SCAN, PBEsol and RPBE, may be far off."]}}}, "for reference, copper's vacancy on (111), calculated alike": {"migration barrier, eV": {"r²SCAN": 0.74, "PBEsol": 0.75, "RPBE": 0.63}, "activation energy, with its formation, eV": {"r²SCAN": 1.61, "PBEsol": 1.68, "RPBE": 1.35}}, "doubts": ["Some of these results are doubtful; see the notes after them."], "notes_on_the_results": {"doubts": ["The search found other magnetic states, lower by up to 0.20 eV in r²SCAN, 0.04 eV in PBEsol and 0.06 eV in RPBE. Their energies are used, but their structures weren't relaxed again. r²SCAN tends to overstate metals' magnetism."]}, "run_times": ["r²SCAN relaxation of the crystal, and its stresses in each functional, in the DFT code (4 atoms): 18 s on 16 vCPUs (AMD EPYC).", "r²SCAN relaxation of the clean face in the DFT code (10 atoms): 5 s on 16 vCPUs (AMD EPYC).", "r²SCAN relaxation (80 atoms): 12 s on 16 vCPUs (AMD EPYC).", "r²SCAN single point, with a search for lower electronic states, in the DFT code (80 atoms): 192 s on 16 vCPUs (AMD EPYC).", "PBEsol single point, with a search for lower electronic states, in the DFT code (80 atoms): 103 s on 16 vCPUs (AMD EPYC).", "RPBE single point, with a search for lower electronic states, in the DFT code (80 atoms): 127 s on 16 vCPUs (AMD EPYC).", "r²SCAN vibrations in the DFT code, 3 runs (79 to 80 atoms): 16 to 69 s each on one H200.", "search for forms and paths on a learned potential (79 atoms): 186 s on 16 vCPUs (Intel Xeon).", "r²SCAN single points on proposed structures in the DFT code (79 atoms): 124 s on 16 vCPUs (AMD EPYC).", "r²SCAN relaxation, 3 runs (79 atoms): 8 to 16 s each on one H200.", "r²SCAN climbing-image elastic band in the DFT code, 2 runs (79 atoms): 24 to 28 s each on one H100.", "r²SCAN relaxation (79 atoms): 9 s on one H100.", "r²SCAN climbing-image elastic band in the DFT code, 3 runs (79 atoms): 24 to 29 s each on one H200.", "r²SCAN single point, with a search for lower electronic states, in the DFT code, 6 runs (79 atoms): 17 to 40 s each on one H200.", "PBEsol single point, with a search for lower electronic states, in the DFT code, 7 runs (79 atoms): 12 to 25 s each on one H200.", "RPBE single point, with a search for lower electronic states, in the DFT code, 8 runs (79 atoms): 15 to 39 s each on one H200.", "r²SCAN single point, with a search for lower electronic states, in the DFT code, 2 runs (79 atoms): 27 to 53 s each on one H100.", "PBEsol single point, with a search for lower electronic states, in the DFT code (79 atoms): 19 s on one H100.", "r²SCAN vibrations in the DFT code (79 atoms): 238 s on one H100."]}